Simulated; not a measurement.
{"formula": "La3InO6", "space_group": "Cmc2_1", "property": "Pockels effect", "method": {"name": "r²SCAN perturbation theory for χ⁽²⁾, the Raman tensors, the Born charges and the vibrations at Γ, in a clamped cell at 0 K and at low optical frequency", "program": "The DFT code, with our own scripts for combining those by Veithen, Gonze and Ghosez's formula", "known_error": "In our tests on ten bulk crystals with gaps over 1.5 eV in r²SCAN, a main entry was typically 16% from the measured one and 0.6 to 1.3 times it, but three or four times off against films of AlN and GaN, and other entries were rougher."}, "notes": ["r is in Voigt's notation, with x, y and z along a, b and c. Symmetry gives the entries that aren't listed, and all change sign in the inverted crystal.", "Each largest value is over all polarisations of the light and directions of the field. The field's sense, which isn't given, is the one that makes r positive, and its parts' signs follow that.", "A field E changes the refractive index n by −n³rE/2.", "The remaining notes are on the crystal's structure and ground state.", "The gap in r²SCAN is typically 20 to 30% too narrow, by our tests."], "values": {"largest_r_pm_per_V": 2.71, "largest_n3r_pm_per_V": 24.6, "largest_n3r_over_the_permittivity_along_the_field_pm_per_V": 1.42, "of_the_largest_r": {"light_polarised": "along c", "field": "along c", "electrons_part_pm_per_V": 0.49, "ions_part_pm_per_V": 2.22, "clamped_permittivity_along_the_field": 17.3, "vibrations_that_give_most": [{"frequency_cm-1": 146, "part_pm_per_V": 0.75, "kinetic_energy": "40% on O, 34% on In and 27% on La"}, {"frequency_cm-1": 333, "part_pm_per_V": 0.52, "kinetic_energy": "98% on O"}, {"frequency_cm-1": 318, "part_pm_per_V": 0.47, "kinetic_energy": "90% on O"}]}, "r_pm_per_V": {"r33": 2.71, "r51": -1.34, "r13": -1.34, "r42": -0.56, "r23": -0.38}, "electrons_parts_pm_per_V": {"r33": 0.49, "r51": -0.24, "r13": -0.25, "r42": -0.03, "r23": -0.03}, "ions_parts_pm_per_V": {"r33": 2.22, "r51": -1.1, "r13": -1.08, "r42": -0.53, "r23": -0.35}, "refractive_indices_for_light_polarised": {"along a": 2.024, "along b": 2.043, "along c": 2.085}}, "structure": {"cell": {"a": 9.466, "b": 11.902, "c": 5.842}, "sites": [["La", "4a", 0, 0.1034, 0], ["La", "8b", 0.1958, 0.3934, 0.0432], ["In", "4a", 0, 0.314, 0.5678], ["O", "4a", 0, 0.2823, 0.2256], ["O", "4a", 0, 0.4681, 0.734], ["O", "8b", 0.1594, 0.0135, 0.2732], ["O", "8b", 0.1595, 0.2365, 0.7569]], "relaxed_in": "r²SCAN", "starting_structure": "a calculated one from the Alexandria database"}, "ground_state": {"method": "r²SCAN", "program": "dft", "energy_above_hull_meV_per_atom": 29, "magnetic_order": "none"}, "notes_on_the_results": {"notes": ["The electrons' response keeps r²SCAN's own gap, which is about 3.3 eV on its k-mesh, though a mesh can miss the band edges. The cell is clamped, as above its acoustic resonances, so the part that a piezoelectric strain adds is left out.", "The product n³r is largest for about the same light and field as r.", "The ratio of n³r to the clamped permittivity along the field is largest for about the same light and field as r."]}, "run_times": {"this_property": ["r²SCAN DFPT Raman tensors and χ⁽²⁾ with their ground state (20 atoms, 12 k-points, 80-point k-mesh for the density and further k-points of its own for the field's response): 94 s on 16 vCPUs (AMD EPYC).", "r²SCAN DFPT Γ-point phonons, permittivity and Born charges with their ground state (20 atoms, 32 k-points, further k-points of its own for the field's response): 1.7 min on 16 vCPUs (AMD EPYC).", "Together these used 52 vCPU-minutes."]}}